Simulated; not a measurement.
{"material": "Al0.83Sc0.17N with O on 6.25% of the anion sites and compensating vacancies on 2.08% of the cation sites, stress-free", "series": ["Wurtzites with 3 O on anion sites and 1 cation vacancy, in a cell of 48 formula units, stress-free: the host changes", "Al0.83Sc0.17N with 3n O on anion sites and n cation vacancies, in a cell of 48 formula units, stress-free: the number n changes"], "method": "Plane-wave PAW DFT in our DFT code, with static nuclei, in a neutral periodic cell of 48 formula units, Al39Sc8N45O3. Structures were searched with the learned potential PET-MAD, which also proposed the steps, and relaxed on r²SCAN+rVV10's forces at the k-point (¼, ¼, ¼). Values in r²SCAN, PBEsol and LDA are each relaxed again in that functional, on its own lattice, and HSE06's are single points on the r²SCAN+rVV10 structures. Energies, gaps and charges are taken on four k-points that include Γ, after a search for lower electronic states, which also tries spin in the main method, and in the others if the gap is narrow. A gap is between the last filled and the first empty level there, a defect's included. The smooth cutoff is centred at 570 eV, or 510 eV in HSE06. The cell's size and c/a are free, and it keeps its hexagonal or cubic shape. The cations are in one fixed quasi-random arrangement. Coordinations are Hoppe's effective ones, with their weighted bond lengths. PET-MAD tried each compensating vacancy or guest anion on each site in turn, separately in each stress-free phase. The layered structure is the wurtzite's own cell, relaxed with each column's mean buckling held at zero, so it needn't be a minimum. Rock salt and zinc blende have a quasi-random arrangement of their own. Two cells' levels are lined up by the mean electrostatic potential at their N atoms. There is no vibrational, surface or interface energy.", "known_errors": ["The checks against measurements give mean differences, for r²SCAN+rVV10 unless another method is named. Our marks were set beforehand. A value's is in brackets, and changes between compositions or stresses have to be within 50% of their size, with 80% going the right way.", "The lattice constant a, against AlScN and GaScN films: 0.8% off on 13 values (mark 1%); the changes are 31% off; 9 of 9 go the right way. This met our marks.", "The ratio c/a, against AlScN, AlBN, GaScN and ZnMgO films: 0.9% off on 20 values (mark 1.5%); the changes are 33% off; 12 of 12 go the right way. This met our marks.", "The HSE06 gap, against AlScN, AlBN, AlYN and ZnMgO films: 12% off on 13 values (mark 10%); the changes are 39% off; 7 of 8 go the right way. This missed our marks.", "The dopant's share past which rock salt is lower than wurtzite, against where it first appears in films: 33% off on 4 values (mark 25%). This missed our marks. It's 49% against 35 to 40% in AlScN, 37% against 58% in ZnMgO, and 19% against 30% in AlCrN.", "Other dopants weren't checked, nor the effects of vacancies or strain.", "VASP's r²SCAN+rVV10 differs by 1% on 7 energies (of 339 meV per formula unit on average).", "In undoped crystals, on 33 energies (of 350 meV per formula unit on average), the differences from the RPA are 3% for r²SCAN+rVV10, 5% for r²SCAN, 9% for PBEsol, 6% for LDA and 4% for HSE06.", "A doped cell's stress-free phases are searched twice, the second time harder. So a lower form may remain.", "Another quasi-random arrangement of the dopants changed 36 energies between phases by 5% on average, and 27 meV per formula unit at most."], "energy_over_the_wurtzite_phase_meV_per_formula_unit": {"layered hexagonal (held flat)": {"r²SCAN+rVV10": 134.9, "r²SCAN": 145.2, "PBEsol": 99.1, "LDA": 91.3, "HSE06": 133.6, "methods_agree_on_the_sign": "yes"}, "rock salt": {"r²SCAN+rVV10": 186.5, "r²SCAN": 229.5, "PBEsol": 104.4, "LDA": 83.9, "HSE06": 188.6, "methods_agree_on_the_sign": "yes"}, "zinc blende": {"r²SCAN+rVV10": 73.5, "r²SCAN": 73.0, "PBEsol": 67.7, "LDA": 70.0, "HSE06": 77.4, "methods_agree_on_the_sign": "yes"}}, "lowest_of_these": {"r²SCAN+rVV10": "wurtzite", "r²SCAN": "wurtzite", "PBEsol": "wurtzite", "LDA": "wurtzite", "HSE06": "wurtzite"}, "changes": {"from": "AlN with Sc on 16.7% of the cation sites, stress-free", "the layered hexagonal (held flat) phase's energy over the wurtzite phase's, in meV per formula unit": {"r²SCAN+rVV10": -7.8, "r²SCAN": -8.1, "PBEsol": -6.2, "LDA": -6.7, "HSE06": -7.0, "methods_agree_on_the_sign": "yes"}, "the rock salt phase's energy over the wurtzite phase's, in meV per formula unit": {"r²SCAN+rVV10": -19.9, "r²SCAN": -20.6, "PBEsol": -14.0, "LDA": -15.7, "HSE06": -15.7, "methods_agree_on_the_sign": "yes"}, "the zinc blende phase's energy over the wurtzite phase's, in meV per formula unit": {"r²SCAN+rVV10": -2.6, "r²SCAN": -2.8, "PBEsol": -3.0, "LDA": -2.6, "HSE06": -2.9, "methods_agree_on_the_sign": "yes"}, "the wurtzite phase's gap, in eV": {"r²SCAN+rVV10": -0.27, "r²SCAN": -0.28, "PBEsol": -0.21, "LDA": -0.21, "HSE06": -0.24, "methods_agree_on_the_sign": "yes"}, "the wurtzite phase's last filled and first empty levels, in eV": {"HSE06": [0.27, 0.02]}}, "phases": {"wurtzite": {"search": "PET-MAD relaxed 291 starts, of which 273 kept this phase, and r²SCAN+rVV10 refined 10.", "r²SCAN+rVV10": {"a_A": 3.182, "c_A": 4.977, "c_over_a": 1.564, "mean_u": 0.3888, "least_and_most_buckling_of_a_column_A": [0.3, 0.65], "volume_per_cation_site_A3": 21.82, "by_element": {"Al": {"coordination": 4.0, "bond_A": 1.892, "bader_charge_e": 2.5}, "Sc": {"coordination": 4.0, "bond_A": 2.061, "bader_charge_e": 1.9}, "N": {"coordination": 3.8, "bond_A": 1.913, "bader_charge_e": -2.39}, "O": {"coordination": 2.8, "bond_A": 1.837, "bader_charge_e": -1.68}}}, "r²SCAN": {"a_A": 3.185, "c_A": 4.989}, "PBEsol": {"a_A": 3.189, "c_A": 4.977}, "LDA": {"a_A": 3.165, "c_A": 4.932}, "gap_eV": {"r²SCAN+rVV10": 3.99, "r²SCAN": 4.0, "PBEsol": 3.53, "LDA": 3.52, "HSE06": 4.92}, "lowest_sites_found": [{"what": "cation vacancy", "bonded_sites": ["N", "O", "O", "O"]}, {"what": "O", "bonded_sites": ["Al", "Al", "Al", "vacancy"], "nearest_vacancy_A": 1.9}, {"what": "O", "bonded_sites": ["Al", "Al", "Sc", "vacancy"], "nearest_vacancy_A": 1.9}, {"what": "O", "bonded_sites": ["Al", "Al", "Sc", "vacancy"], "nearest_vacancy_A": 1.9}]}, "layered hexagonal (held flat)": {"r²SCAN+rVV10": {"a_A": 3.359, "c_A": 4.202, "c_over_a": 1.251, "mean_u": 0.5, "least_and_most_buckling_of_a_column_A": [0.0, 0.0], "volume_per_cation_site_A3": 20.53, "by_element": {"Al": {"coordination": 4.6, "bond_A": 1.953, "bader_charge_e": 2.52}, "Sc": {"coordination": 4.9, "bond_A": 2.091, "bader_charge_e": 1.89}, "N": {"coordination": 4.6, "bond_A": 1.974, "bader_charge_e": -2.41}, "O": {"coordination": 3.4, "bond_A": 1.928, "bader_charge_e": -1.71}}}, "r²SCAN": {"a_A": 3.363, "c_A": 4.208}, "PBEsol": {"a_A": 3.369, "c_A": 4.198}, "LDA": {"a_A": 3.343, "c_A": 4.157}, "gap_eV": {"r²SCAN+rVV10": 2.83, "r²SCAN": 2.84, "PBEsol": 2.39, "LDA": 2.35, "HSE06": 3.75}, "last_filled_and_first_empty_levels'_shifts_from_the_wurtzite_phase_eV": {"HSE06": [0.96, -0.21]}}, "rock salt": {"search": "PET-MAD relaxed 251 starts, of which 251 kept this phase, and r²SCAN+rVV10 refined 18.", "r²SCAN+rVV10": {"a_A": 4.124, "volume_per_cation_site_A3": 17.53, "by_element": {"Al": {"coordination": 5.9, "bond_A": 2.036, "bader_charge_e": 2.54}, "Sc": {"coordination": 5.9, "bond_A": 2.137, "bader_charge_e": 1.91}, "N": {"coordination": 5.8, "bond_A": 2.05, "bader_charge_e": -2.43}, "O": {"coordination": 4.5, "bond_A": 2.028, "bader_charge_e": -1.66}}}, "r²SCAN": {"a_A": 4.129}, "PBEsol": {"a_A": 4.129}, "LDA": {"a_A": 4.094}, "gap_eV": {"r²SCAN+rVV10": 2.63, "r²SCAN": 2.64, "PBEsol": 2.15, "LDA": 2.1, "HSE06": 3.51}, "last_filled_and_first_empty_levels'_shifts_from_the_wurtzite_phase_eV": {"HSE06": [0.68, -0.73]}, "lowest_sites_found": [{"what": "cation vacancy", "bonded_sites": ["N", "N", "N", "O", "O", "O"]}, {"what": "O", "bonded_sites": ["Al", "Al", "Sc", "Sc", "Sc", "vacancy"], "nearest_vacancy_A": 2.1}, {"what": "O", "bonded_sites": ["Al", "Al", "Al", "Al", "Sc", "vacancy"], "nearest_vacancy_A": 2.1}, {"what": "O", "bonded_sites": ["Al", "Al", "Al", "Al", "Sc", "vacancy"], "nearest_vacancy_A": 2.1}]}, "zinc blende": {"search": "PET-MAD relaxed 251 starts, of which 251 kept this phase, and r²SCAN+rVV10 refined 6.", "r²SCAN+rVV10": {"a_A": 4.446, "volume_per_cation_site_A3": 21.96, "by_element": {"Al": {"coordination": 4.0, "bond_A": 1.896, "bader_charge_e": 2.49}, "Sc": {"coordination": 4.0, "bond_A": 2.048, "bader_charge_e": 1.88}, "N": {"coordination": 3.9, "bond_A": 1.916, "bader_charge_e": -2.39}, "O": {"coordination": 2.7, "bond_A": 1.852, "bader_charge_e": -1.59}}}, "r²SCAN": {"a_A": 4.452}, "PBEsol": {"a_A": 4.453}, "LDA": {"a_A": 4.417}, "gap_eV": {"r²SCAN+rVV10": 2.72, "r²SCAN": 2.74, "PBEsol": 2.22, "LDA": 2.25, "HSE06": 3.4}, "last_filled_and_first_empty_levels'_shifts_from_the_wurtzite_phase_eV": {"HSE06": [0.52, -0.99]}, "lowest_sites_found": [{"what": "cation vacancy", "bonded_sites": ["N", "O", "O", "O"]}, {"what": "O", "bonded_sites": ["Al", "Sc", "Sc", "vacancy"], "nearest_vacancy_A": 1.9}, {"what": "O", "bonded_sites": ["Al", "Al", "Sc", "vacancy"], "nearest_vacancy_A": 1.9}, {"what": "O", "bonded_sites": ["Al", "Al", "Sc", "vacancy"], "nearest_vacancy_A": 1.9}]}}, "r²SCAN+rVV10_structure_of_the_wurtzite_phase": {"cell_A": [[9.545, 0.0, 0.0], [0.0, 11.022, 0.0], [0.0, 0.0, 9.955]], "fractional_positions": {"Al": "0.0009 0.0014 0.0016; 0.1648 0.2485 0.0000; 0.9985 0.1646 0.2511; 0.1626 0.4119 0.2486; 0.9940 0.0026 0.5005; 0.1601 0.2496 0.5010; 0.9987 0.1670 0.7505; 0.1631 0.4129 0.7537; 0.0049 0.5024 0.9998; 0.1645 0.7515 0.0017; 0.0016 0.6709 0.2510; 0.1576 0.9217 0.2450; 0.9950 0.4975 0.5035; 0.9968 0.6677 0.7552; 0.1602 0.9223 0.7590; 0.3305 0.0004 0.0047; 0.4984 0.2512 0.0036; 0.3302 0.1701 0.2501; 0.5027 0.4074 0.2520; 0.5039 0.2432 0.4990; 0.3305 0.1614 0.7517; 0.3309 0.4991 0.0071; 0.4935 0.7503 0.9959; 0.5035 0.9214 0.2512; 0.5148 0.7521 0.5059; 0.5010 0.9192 0.7513; 0.8341 0.2507 0.9980; 0.6681 0.1626 0.2533; 0.6738 0.9981 0.5033; 0.8327 0.2497 0.5039; 0.6687 0.1666 0.7488; 0.8383 0.4188 0.7531; 0.6646 0.4994 0.9979; 0.8404 0.7502 0.0011; 0.8364 0.9190 0.2523; 0.6732 0.5003 0.5059; 0.8363 0.7485 0.5024; 0.6754 0.6708 0.7542; 0.8399 0.9149 0.7483", "Sc": "0.3295 0.9940 0.4899; 0.5013 0.4110 0.7459; 0.3283 0.6743 0.2602; 0.3315 0.4938 0.4855; 0.3266 0.6742 0.7200; 0.6688 0.0004 0.9921; 0.8367 0.4144 0.2457; 0.6659 0.6699 0.2434", "N": "0.9965 0.0039 0.1909; 0.1621 0.2473 0.1907; 0.9955 0.1657 0.4435; 0.1437 0.4088 0.4365; 0.0011 0.0025 0.6902; 0.1645 0.2472 0.6939; 0.9990 0.1661 0.9408; 0.1662 0.4140 0.9451; 0.0143 0.5102 0.1880; 0.1527 0.7616 0.1924; 0.0032 0.5039 0.6946; 0.0013 0.6654 0.9430; 0.1657 0.9198 0.9486; 0.3309 0.0021 0.2019; 0.5011 0.2428 0.1947; 0.3302 0.1785 0.4399; 0.5206 0.4062 0.4457; 0.3279 0.9940 0.6986; 0.4982 0.2302 0.6877; 0.3323 0.1661 0.9451; 0.4959 0.4168 0.9533; 0.3336 0.4866 0.2056; 0.4960 0.7658 0.1840; 0.3493 0.6746 0.4679; 0.5173 0.9134 0.4414; 0.3203 0.4919 0.6919; 0.5194 0.7586 0.6962; 0.3284 0.6641 0.9511; 0.4860 0.9140 0.9395; 0.6696 0.9996 0.2002; 0.8328 0.2362 0.1878; 0.6712 0.1622 0.4453; 0.8331 0.4142 0.4545; 0.6725 0.9996 0.6993; 0.8342 0.2518 0.6954; 0.6654 0.1815 0.9372; 0.8371 0.4187 0.9475; 0.6555 0.4927 0.1855; 0.8464 0.7584 0.1902; 0.6742 0.6649 0.4521; 0.8377 0.9131 0.4451; 0.6808 0.5076 0.6973; 0.8401 0.7508 0.6919; 0.6690 0.6691 0.9487; 0.8492 0.9102 0.9365", "O": "0.9755 0.6519 0.4339; 0.1444 0.9346 0.4256; 0.1432 0.7646 0.7165"}}, "run_times": ["one phase's search with PET-MAD, and its r²SCAN+rVV10 relaxations in our DFT code, 6 runs (95 atoms): 447 to 2,015 s each on 8 vCPUs (AMD EPYC).", "one route's r²SCAN+rVV10 relaxations and elastic bands in our DFT code, with starts and steps from PET-MAD (95 atoms): 213 s on 8 vCPUs (AMD EPYC).", "r²SCAN+rVV10 single points in our DFT code, with a search for lower electronic states and Bader charges (95 atoms): 236 s on 16 vCPUs (AMD EPYC).", "the phases, bands and saddle relaxed again in r²SCAN, in our DFT code, with steps from PET-MAD (95 atoms): 103 s on 8 vCPUs (AMD EPYC).", "r²SCAN single points in our DFT code, with a search for lower electronic states (95 atoms): 98 s on 16 vCPUs (AMD EPYC).", "the phases, bands and saddle relaxed again in PBEsol, in our DFT code, with steps from PET-MAD (95 atoms): 108 s on 8 vCPUs (AMD EPYC).", "PBEsol single points in our DFT code, with a search for lower electronic states (95 atoms): 37 s on 16 vCPUs (AMD EPYC).", "the phases, bands and saddle relaxed again in LDA, in our DFT code, with steps from PET-MAD (95 atoms): 128 s on 8 vCPUs (AMD EPYC).", "LDA single points in our DFT code, with a search for lower electronic states (95 atoms): 32 s on 16 vCPUs (AMD EPYC).", "HSE06 single points in our DFT code, with a search for lower electronic states (95 atoms): 39 s on one H200."]}